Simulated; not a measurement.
{"formula": "Sr(NO3)2", "space_group": "Pa-3", "property": "relaxed structure and ground state", "method": {"name": "HSEsol", "program": "dft", "in_general": "The crystal is relaxed with density functional theory in a plane-wave PAW code, using HSEsol, a hybrid of PBEsol with a quarter of exact exchange at short range, with spin. DFT starts from a learned potential's guess (PET-MAD or PET-OMat) where that lies near the starting structure, and from the starting structure too where the guess goes far. A few collinear magnetic orders are tried wherever a moment survives, and the relaxation keeps the starting symmetry unless such an order lowers it. All this is at 0 K, for perfectly ordered crystals, without zero-point energy, spin–orbit coupling, a Hubbard U or long-range dispersion forces. Here r²SCAN relaxes each crystal first and searches its magnetic orders. HSEsol then relaxes it again on a coarser k-mesh, and its energy is corrected to the usual mesh by the change that r²SCAN shows between the two. In HSE06, where we tested it, that leaves an error of about 2 meV per atom in an insulator, and up to 20 in a metal. Where both functionals give a crystal no moments and a gap of over 0.15 eV, and r²SCAN shows that the coarser mesh displaces its structure, that is corrected in the same way.", "caveats": ["HSEsol keeps HSE06's screening length, which HSE06's authors chose partly by its agreement with 13 solids' measured band gaps, and this crystal may have been among them."]}, "values": {"volume_Å3_per_atom": 12.77, "density_g_per_cm3": 3.06, "formation_energy_eV_per_atom": -1.186, "band_gap_eV": 6.0, "least_direct_gap_eV": 6.0, "magnetic_order": "none"}, "structure": {"cell": {"a": 7.717}, "sites": [["Sr", "4a", 0, 0, 0], ["N", "8c", 0.3406, 0.3406, 0.3406], ["O", "24d", 0.0289, 0.7304, 0.781]], "relaxed_in": "HSEsol", "starting_structure": "a measured one from the Crystallography Open Database", "before_relaxation": {"space_group": "Pa-3", "cell": {"a": 7.781}, "sites": [["Sr", "4a", 0, 0, 0], ["N", "8c", 0.3451, 0.3451, 0.3451], ["O", "24d", 0.0246, 0.7262, 0.785]]}}, "measured": ["Measured at an unlisted temperature: a = 7.781 Å (Nowotny and Heger, Acta Crystallographica C, 1983; COD 9011344). The relaxed volume is 2.5% smaller. In the measured cell, the relaxed fractional coordinates put every atom within 0.07 Å of its measured place."], "notes_on_the_results": {"notes": ["Relaxed Sr(NO₃)₂: space group Pa-3, 36 atoms in the primitive cell, 12.77 Å³ per atom, 3.06 g/cm³", "Neighbours: Sr has 12 O (6 at 2.69 and 6 at 2.81 Å) [distorted SrO₁₂ cuboctahedron]. N has 3 O at 1.24 Å. O has 1 N at 1.24 Å and 2 Sr at 2.69 and 2.81 Å.", "Formation energy: −1.186 eV per atom, from fcc Sr (space group Fm-3m, ferromagnetic in the lowest state that our search found in HSEsol, unlike the real metal), N₂ molecules and O₂ molecules.", "Magnetism: no moments.", "r²SCAN had relaxed the crystal to 13.02 Å³ per atom.", "Band gap (HSEsol): 6.00 eV, direct, at Γ. The nitrate ion also absorbs light near 4.1 eV, by an excitation within the ion, which a band gap leaves out (in water at 303 nm: Holliman et al., 2017, Sci. Rep. 7, 11105). On this structure r²SCAN's gap is 4.54 eV, and direct."]}, "run_times": {"this_calculation": ["The learned potential PET-MAD, first guess at the structure, which DFT may not use (36 atoms): 12 s on 4 vCPUs (Intel Xeon).", "r²SCAN single point, 2 runs (36 atoms): 7 s (2×2×2 k-mesh) and 24 s (3×3×3 k-mesh, spin-polarised) on 4 vCPUs (AMD EPYC).", "r²SCAN single point, 2 runs (36 atoms, 5×5×5 k-mesh): 4 to 8 s each on 16 vCPUs.", "r²SCAN relaxation (36 atoms, 3×3×3 k-mesh, 6 steps): 35 s on 4 vCPUs (Intel Xeon 6975P-C).", "HSEsol relaxation (36 atoms, 2×2×2 k-mesh, 6 steps): 3.9 min on 16 vCPUs (Intel Xeon).", "r²SCAN single point with band energies (36 atoms, 3×3×3 k-mesh, bands at 22 k-points): 9 s on 16 vCPUs (AMD EPYC).", "r²SCAN single point with band energies (36 atoms, 3×3×3 k-mesh, bands at 2 k-points): 7 s on 4 vCPUs (AMD EPYC).", "HSEsol single point (36 atoms, 3×3×3 k-mesh): 26 s on 16 vCPUs (AMD EPYC).", "Together these used 81 vCPU-minutes."]}}